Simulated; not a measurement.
{"formula": "HfCo", "space_group": "Cmcm", "property": "electric field gradients and quadrupole couplings", "method": {"name": "r²SCAN", "program": "dft", "known_error": "In our tests on 74 crystals, none a known magnet or with a U, 83 quadrupole couplings lay typically 10% from the measured ones, but small ones can be far off, and in four salts with nearly degenerate d orbitals Fe's Mössbauer splittings were mostly 1.6 to 3 times too large."}, "notes": ["The gradients are for atoms at rest. Vzz is the tensor's principal value of largest size. A coupling is the size of eQVzz/h, for the isotope's tabulated quadrupole moment Q (Stone, IAEA, INDC(NDS)-0833, 2021). A site's number counts its element's sites in the structure's order.", "Spin–orbit coupling is left out, which can move the gradients at and beside Hf. In our tests it moved some heavy elements' by next to nothing, and Bi's in Bi₂Se₃ by over half.", "The gradients are those of the magnetic state, whose order, uneven filling of the orbitals or slight distortion can give a site a gradient or an asymmetry that the structure's symmetry forbids. Where it makes a site's atoms differ, the largest is given. An NQR line leaves out the hyperfine field of that order, which would split it.", "The remaining notes are on the crystal's structure and ground state.", "r²SCAN puts the magnetic metals Cr, Fe and Co too low in energy beside many of their compounds, so one that has been made can seem unstable, most of all where that element is among its competing phases.", "r²SCAN can give a metal moments that are too large, or that the real one lacks, and can choose the wrong order."], "caution": "Some of these results are doubtful; see the notes after them.", "structure": {"cell": {"a": 3.154, "b": 18.591, "c": 4.319}, "sites": [["Hf", "4c", 0, 0.0607, 0.25], ["Hf", "4c", 0, 0.8075, 0.25], ["Co", "4c", 0, 0.4375, 0.25], ["Co", "4c", 0, 0.669, 0.25]], "relaxed_in": "r²SCAN", "starting_structure": "a calculated one from the Open Quantum Materials Database"}, "values": {"sites": {"Hf1": {"Vzz_1e21_V_per_m2": -3.06, "asymmetry": 0.91, "isotope": "177Hf", "quadrupole_coupling_size_MHz": 249, "highest_NQR_line_MHz": 48.7}, "Hf2": {"Vzz_1e21_V_per_m2": -6.21, "asymmetry": 0.13, "isotope": "177Hf", "quadrupole_coupling_size_MHz": 506, "highest_NQR_line_MHz": 108}, "Co1": {"Vzz_1e21_V_per_m2": -1.69, "asymmetry": 0.07, "Vzz_axis": "along b", "isotope": "59Co", "quadrupole_coupling_size_MHz": 17.1, "highest_NQR_line_MHz": 3.67}, "Co2": {"Vzz_1e21_V_per_m2": 3.92, "asymmetry": 0.95, "Vzz_axis": "along a", "isotope": "59Co", "quadrupole_coupling_size_MHz": 39.8, "highest_NQR_line_MHz": 7.69}}}, "ground_state": {"method": "r²SCAN", "program": "dft", "energy_above_hull_meV_per_atom": 78, "magnetic_order": "antiferromagnetic"}, "notes_on_the_results": {"notes": ["By Löwdin's projections, Co1's d orbitals hold 7.81 electrons, and dxy + dx²−y² − (dxz + dyz)/2 − dz² is −0.01, with z along the axis of Vzz; Co2's d orbitals hold 7.90 electrons, and dxy + dx²−y² − (dxz + dyz)/2 − dz² is +0.07, with z along the axis of Vzz. These counts move charge from anions to cations, so they compare only between sites with like neighbours, and to about 0.03 electron. A positive imbalance makes Vzz more positive, but uneven p orbitals, which aren't counted, often outweigh it.", "At Hf1 and Hf2, a coarser mesh of k-points may change the gradient by up to a quarter, or by 0.04 × 10²¹ V/m² where it is small.", "Where the asymmetry is near 1, Vzz's sign and axis say little.", "The remaining notes are on the crystal's structure and ground state.", "The crystal lies 78 meV per atom above another structure of this formula, a measured one (COD 1525530) in space group Pm-3m."]}, "run_times": {"this_property": ["r²SCAN single point with electric field gradients, 2 runs (16 atoms, spin-polarised): 42 s (352 k-points) and 82 s (792 k-points) on 16 vCPUs (AMD EPYC).", "r²SCAN single point (16 atoms, 352 k-points, spin-polarised): 70 s on 16 vCPUs (AMD EPYC).", "Together these used 52 vCPU-minutes."]}}